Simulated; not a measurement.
{"reaction": "TiCp2Me2 + SiH4 → TiCp2HMe + SiH3Me", "what": "Exchange of Me in bis(cyclopentadienyl)dimethyltitanium with SiH4, giving the hydride and SiH3–Me, in the gas", "ligands": {"Cp": "cyclopentadienyl", "Me": "methyl"}, "about": "Each species is calculated as one uncharged molecule in vacuum, in its lowest form found, whatever its form in a real solid, liquid or vapour. Molecules are chosen to fill series, and some have never been made.", "series": ["Exchange of Me in TiCp2Me2 with a co-reactant, in the gas"], "method": {"program": "The DFT code, in Gaussian basis sets, with all electrons and scalar relativity (X2C).", "structures": "Shapes, conformers and spins were searched with the learned potential OrbMol-v2. The lowest few of each spin were then relaxed in PBE0-D3(BJ), which also gave the harmonic vibrations. That used x2c-TZVPPall on C and H, and the energies' basis on other atoms.", "energies": "Single points on those structures, each with a search for lower electronic states, in x2c-TZVPPall (quadruple zeta from K on) with added diffuse functions, and with no counterpoise correction. Open shells are unrestricted, and so is a singlet where that lowers it. Each species has the spin that is lowest in ωB97M-V, which is the main method. ωB97M(2) is a double hybrid.", "CCSD(T)": "On restricted Hartree–Fock orbitals, in x2c-TZVPPall, plus MP2's change on going to x2c-QZVPPall with added diffuse functions. Hf to Hg instead have cc-pwCVTZ-PP and cc-pwCVQZ-PP, with core potentials. The valence is correlated, with any shells just under it, and the rest is frozen. It isn't extrapolated to a complete basis.", "thermal_terms": "An ideal gas at 1 bar, of rigid rotors with PBE0-D3(BJ)'s unscaled harmonic vibrations. The entropy of modes under about 100 cm⁻¹ is damped by Grimme's formula. Only one conformer counts, so entropies and free energies of floppy molecules are rough. All the methods share these terms, and the spin–orbit shift.", "charges_and_bond_orders": "Intrinsic charges and spin populations come from the DFT code's own form of intrinsic atomic orbitals, and bond orders are Wiberg–Mayer indices in similar orbitals.", "spin_orbit_coupling": "Only degenerate radicals' first-order lowering is counted, from their PBE0 orbitals, or for a free atom from the DFT code's built-in PBE atom."}, "check_against_measurements": "This reaction counts as unchecked, as the check had too few cases like it. On 30 measured exchange enthalpies (nearly all the mean, per ligand, of replacing all of a centre's halides, methyls or hydrides with HF or water), ωB97M-V is off by a mean of 5 kJ/mol (11%), and passes the marks that were set beforehand.", "check_of_the_search": "Of 139 random reactions that were searched again, with 2.5 times the effort and other random starts, 0 of 263 species and 2 of 32 saddles came out over 4 kJ/mol lower. The largest fall in a barrier was 41 kJ/mol (13%). The reaction enthalpies moved by a mean of 0.1 kJ/mol (0.04%). That leaves out 1 whose repeat hadn't ended.", "products_less_reactants": {"enthalpy_at_298_K_kJ_per_mol": {"ωB97M-V": -32.2, "PBE0-D3(BJ)": -32.7, "r²SCAN-D4": -28.0, "ωB97M(2)": -28.1, "CCSD(T)": -26.3}, "agreement": "The 5 values agree on its sign. They span 6 kJ/mol, or 20% of ωB97M-V's.", "its_parts_kJ_per_mol": {"ωB97M-V electronic energy": -31.6, "spin–orbit shift": 0.0, "PBE0-D3(BJ) zero-point energy": 1.0, "heating to 298 K": -1.6}, "PBE0-D3(BJ)_entropy_at_298_K_J_per_mol_K": 29, "ωB97M-V_Gibbs_energy_at_1_bar_kJ_per_mol": {"298 K": -41, "500 K": -46, "700 K": -51}, "D3(BJ)_dispersion's_part_of_PBE0's_value_kJ_per_mol": 8.2}, "barrier": {"path": "One step, in the reactant's spin, in which one molecule of silane passes a hydrogen to the centre and takes the ligand, through a four-membered ring. No other mechanism was searched, and one may be faster.", "search": "It's the lowest found in 32 tries with the learned potential OrbMol-v2, refined in PBE0-D3(BJ). Only the potential's own saddle, which lies close by, was followed downhill to both sides.", "check_against_measurements": "This kind of step is unchecked, as the check had no such case. A check on 9 measured activation energies (of β-hydride elimination from alkyls of B, Al and Ga, and of the decay of SiH4, Si2H6 and GeH4) missed its marks, as only 5 gave a saddle in PBE0. With ωB97M-V added for such saddles, 9 of the same cases give one, and ωB97M-V is off by a mean of 10 kJ/mol (6.3%), and most on Si2H6, whose saddle lies under its products. Its changes between like molecules are 83% off, and too few are clear for a verdict.", "from_the_separate_reactants_to_the_saddle_without_tunnelling": {"enthalpy_at_298_K_kJ_per_mol": {"ωB97M-V": 125.2, "PBE0-D3(BJ)": 104.5, "r²SCAN-D4": 111.5, "ωB97M(2)": 107.8, "CCSD(T)": 109.8}, "agreement": "The 5 values agree on its sign. They span 21 kJ/mol, or 17% of ωB97M-V's.", "its_parts_kJ_per_mol": {"ωB97M-V electronic energy": 114.2, "spin–orbit shift": 0.0, "PBE0-D3(BJ) zero-point energy": 17.4, "heating to 298 K": -6.4}, "PBE0-D3(BJ)_entropy_at_298_K_J_per_mol_K": -171, "ωB97M-V_Gibbs_energy_at_1_bar_kJ_per_mol": {"298 K": 176, "500 K": 212, "700 K": 248}, "D3(BJ)_dispersion's_part_of_PBE0's_value_kJ_per_mol": -25.6}, "saddle_in_PBE0-D3(BJ)": {"imaginary_wavenumber_cm⁻¹": 121, "breaking": [{"bond": "Si–H", "length_Å": 1.54, "order": 0.57}, {"bond": "Ti–C", "length_Å": 2.428, "order": 0.45}], "forming": [{"bond": "Ti–H", "length_Å": 1.778, "order": 0.3}, {"bond": "C–Si", "length_Å": 2.295, "order": 0.34}], "moving_hydrogen's_intrinsic_charge_e": -0.14, "centre's_intrinsic_charge_e": 1.1, "atoms_Å": "Ti 0.000 0.000 0.000; C 2.164 -0.849 -0.445; C 1.254 -1.855 -0.832; C 0.584 -2.302 0.316; C 1.088 -1.577 1.425; C 2.078 -0.702 0.954; H 2.823 -0.298 -1.097; H 1.090 -2.211 -1.836; H -0.165 -3.077 0.353; H 0.766 -1.686 2.448; H 2.663 -0.026 1.551; C -1.950 0.363 -1.391; C -0.989 -0.350 -2.133; C 0.123 0.501 -2.326; C -0.138 1.711 -1.669; C -1.415 1.620 -1.071; H -2.924 -0.008 -1.112; H -1.108 -1.352 -2.514; H 1.019 0.261 -2.874; H 0.519 2.562 -1.628; H -1.891 2.377 -0.469; C -0.960 0.725 2.109; H -0.010 0.665 2.634; H -1.181 1.765 1.877; H -1.695 0.433 2.864; C 1.088 1.822 0.725; H 0.435 2.695 0.691; H 1.445 1.721 1.749; H 1.952 2.012 0.082; Si -2.394 -0.882 1.317; H -1.290 -1.189 0.289; H -2.169 -1.650 2.567; H -3.228 -1.872 0.510; H -3.364 0.242 1.381"}}, "rates": {"method": "Transition-state theory for this one path, with no tunnelling or recrossing, for a free precursor molecule in 100 Pa of the co-reactant. It's capped where the step or its reverse would outrun the collisions of hard spheres 5 Å across. It's the forward rate alone, in the high-pressure limit, so a small molecule at a reactor's pressure can be far slower, and a surface far faster. The rates aren't checked against measurements, and an error of 10 kJ/mol changes one 8-fold at 300 °C. The methods share their entropies, whose error can be tenfold too, and isn't in the spread.", "200 °C": {"log10_of_the_rate_per_s": {"ωB97M-V": -12.9, "PBE0-D3(BJ)": -10.6, "r²SCAN-D4": -11.4, "ωB97M(2)": -11.0, "CCSD(T)": -11.2}, "spread_across_methods_in_powers_of_ten": 2.3, "in_ωB97M-V": {"set_by": "the saddle", "ΔH_kJ_per_mol": 124, "log10_of_the_prefactor_of_exp(−ΔH/RT)_per_s": 0.8}}, "300 °C": {"log10_of_the_rate_per_s": {"ωB97M-V": -10.4, "PBE0-D3(BJ)": -8.6, "r²SCAN-D4": -9.2, "ωB97M(2)": -8.9, "CCSD(T)": -9.0}, "spread_across_methods_in_powers_of_ten": 1.9, "in_ωB97M-V": {"set_by": "the saddle", "ΔH_kJ_per_mol": 124, "log10_of_the_prefactor_of_exp(−ΔH/RT)_per_s": 0.8}}, "400 °C": {"log10_of_the_rate_per_s": {"ωB97M-V": -8.7, "PBE0-D3(BJ)": -7.1, "r²SCAN-D4": -7.7, "ωB97M(2)": -7.4, "CCSD(T)": -7.5}, "spread_across_methods_in_powers_of_ten": 1.6, "in_ωB97M-V": {"set_by": "the saddle", "ΔH_kJ_per_mol": 124, "log10_of_the_prefactor_of_exp(−ΔH/RT)_per_s": 0.9}}}, "species": [{"species": "TiCp2Me2", "name": "bis(cyclopentadienyl)dimethyltitanium", "formula": "C12H16Ti", "spin": "singlet", "starts_relaxed": {"by the learned potential": 32, "by DFT, until clearly higher": 1}, "in_PBE0-D3(BJ)": {"bonds_to_the_centre": [{"ligand": "Cp", "count": 2, "binds": "by 5 of its 5 possible donor atoms", "distances_Å": {"Ti–C": [2.365, 2.377, 2.396, 2.401, 2.41]}, "sum_of_those_bonds'_orders": 1.2, "ligand's_intrinsic_charge_e": -0.28}, {"ligand": "Me", "count": 2, "distances_Å": {"Ti–C": 2.148}, "bond_order": 0.8, "relaxed_force_constant_N_per_m": 155, "ligand's_intrinsic_charge_e": -0.35}], "angles_degrees": {"C–Ti–C": [92], "C–Ti–Cp": [105, 106], "Cp–Ti–Cp": [135]}, "centre's_charge_e": {"intrinsic": 1.25, "Bader": 1.82}, "dipole_moment_D": 1.71, "highest_filled_level_eV": -6.64, "orbital_gap_eV": 5.25, "zero_point_energy_kJ_per_mol": 635.1, "entropy_at_298_K_J_per_mol_K": 463, "strongest_harmonic_infrared_bands_[cm⁻¹,km/mol]": [[836, 298], [1048, 38], [3027, 48], [3111, 31], [3129, 55]], "atoms_Å": "Ti 0.000 0.000 0.000; C 2.167 -1.033 0.050; C 1.310 -1.856 -0.700; C 0.302 -2.339 0.166; C 0.554 -1.825 1.451; C 1.698 -1.013 1.378; H 3.016 -0.487 -0.329; H 1.402 -2.078 -1.750; H -0.505 -3.001 -0.103; H -0.042 -2.000 2.331; H 2.116 -0.437 2.187; C -2.225 0.127 -0.894; C -1.474 -0.725 -1.720; C -0.451 0.043 -2.321; C -0.589 1.371 -1.875; C -1.677 1.420 -0.989; H -3.057 -0.163 -0.271; H -1.644 -1.779 -1.867; H 0.293 -0.317 -3.014; H 0.046 2.199 -2.144; H -2.006 2.288 -0.441; C -1.099 0.434 1.794; H -0.414 0.478 2.644; H -1.600 1.400 1.703; H -1.861 -0.319 2.014; C 1.241 1.737 0.239; H 0.617 2.633 0.272; H 1.805 1.672 1.171; H 1.959 1.858 -0.578"}}, {"species": "SiH4", "name": "silane", "formula": "H4Si", "smiles": "[SiH4]", "spin": "singlet"}, {"species": "TiCp2HMe", "name": "bis(cyclopentadienyl)hydrido(methyl)titanium", "formula": "C11H14Ti", "spin": "singlet", "starts_relaxed": {"by the learned potential": 32, "by DFT, until clearly higher": 1}, "in_PBE0-D3(BJ)": {"bonds_to_the_centre": [{"ligand": "Cp", "count": 1, "binds": "by 5 of its 5 possible donor atoms", "distances_Å": {"Ti–C": [2.34, 2.361, 2.378, 2.383, 2.389]}, "sum_of_those_bonds'_orders": 1.21, "ligand's_intrinsic_charge_e": -0.27}, {"ligand": "Cp", "count": 1, "binds": "by 5 of its 5 possible donor atoms", "distances_Å": {"Ti–C": [2.34, 2.343, 2.373, 2.382, 2.392]}, "sum_of_those_bonds'_orders": 1.23, "ligand's_intrinsic_charge_e": -0.27}, {"ligand": "H", "count": 1, "distances_Å": {"Ti–H": 1.69}, "bond_order": 0.79, "relaxed_force_constant_N_per_m": 164, "ligand's_intrinsic_charge_e": -0.23}, {"ligand": "Me", "count": 1, "distances_Å": {"Ti–C": 2.14}, "bond_order": 0.79, "relaxed_force_constant_N_per_m": 157, "ligand's_intrinsic_charge_e": -0.37}], "angles_degrees": {"C–Ti–Cp": [107, 108], "C–Ti–H": [93], "Cp–Ti–Cp": [137], "Cp–Ti–H": [101]}, "centre's_charge_e": {"intrinsic": 1.14, "Bader": 1.77}, "dipole_moment_D": 1.81, "highest_filled_level_eV": -6.81, "orbital_gap_eV": 5.3, "zero_point_energy_kJ_per_mol": 557.7, "entropy_at_298_K_J_per_mol_K": 441, "strongest_harmonic_infrared_bands_[cm⁻¹,km/mol]": [[523, 46], [804, 52], [833, 123], [840, 90], [1704, 140]], "atoms_Å": "Ti 0.000 0.000 0.000; C -2.137 0.360 1.007; C -2.308 0.450 -0.382; C -1.543 1.540 -0.850; C -0.935 2.151 0.271; C -1.288 1.414 1.412; H -2.547 -0.401 1.652; H -2.891 -0.220 -0.994; H -1.464 1.869 -1.874; H -0.289 3.012 0.246; H -0.948 1.596 2.419; C -0.174 -1.199 -2.005; C 1.203 -0.988 -1.803; C 1.582 -1.677 -0.638; C 0.447 -2.328 -0.117; C -0.641 -2.033 -0.963; H -0.764 -0.802 -2.816; H 1.847 -0.367 -2.406; H 2.561 -1.668 -0.188; H 0.417 -2.938 0.769; H -1.652 -2.383 -0.835; H 0.239 -0.596 1.564; C 1.735 1.250 0.077; H 1.706 1.905 0.951; H 1.762 1.891 -0.814; H 2.665 0.680 0.100"}}, {"species": "SiH3Me", "name": "methylsilane", "formula": "CH6Si", "spin": "singlet", "starts_relaxed": {"by the learned potential": 16, "by DFT, until clearly higher": 3}, "in_PBE0-D3(BJ)": {"bonds_to_the_centre": [{"ligand": "H", "count": 3, "distances_Å": {"Si–H": 1.487}, "bond_order": 0.96, "relaxed_force_constant_N_per_m": 280, "ligand's_intrinsic_charge_e": -0.13}, {"ligand": "Me", "count": 1, "distances_Å": {"Si–C": 1.87}, "bond_order": 0.95, "relaxed_force_constant_N_per_m": 289, "ligand's_intrinsic_charge_e": -0.27}], "angles_degrees": {"C–Si–H": [111], "H–Si–H": [108]}, "centre's_charge_e": {"intrinsic": 0.65, "Bader": 2.72}, "dipole_moment_D": 0.82, "highest_filled_level_eV": -9.23, "orbital_gap_eV": 9.03, "zero_point_energy_kJ_per_mol": 159.6, "entropy_at_298_K_J_per_mol_K": 255, "strongest_harmonic_infrared_bands_[cm⁻¹,km/mol]": [[515, 17], [880, 124], [934, 200], [951, 71], [2213, 326]], "atoms_Å": "Si 0.000 0.000 0.000; H 0.834 -1.147 -0.449; H -0.952 0.337 -1.092; H -0.787 -0.435 1.185; C 1.072 1.473 0.422; H 1.771 1.227 1.223; H 1.650 1.793 -0.446; H 0.460 2.315 0.752"}}], "run_times": ["search over shapes, conformers and spins, with the learned potential OrbMol-v2, 4 runs (5 to 29 atoms): 10 to 211 s each on 4 vCPUs (AMD EPYC).", "PBE0-D3(BJ) relaxations and vibrations, in the DFT code, 2 runs (26 to 29 atoms): 130 to 132 s each on 16 vCPUs (AMD EPYC).", "single points in four functionals, with PBE0's charges and bond orders, in the DFT code, 3 runs (26 to 34 atoms): 182 to 199 s each on 16 vCPUs (AMD EPYC).", "PBE0-D3(BJ) relaxations and vibrations, in the DFT code, 2 runs (5 to 8 atoms): 10 to 16 s each on 4 vCPUs (AMD EPYC).", "single points in four functionals, with PBE0's charges and bond orders, in the DFT code, 2 runs (5 to 8 atoms): 12 to 23 s each on 4 vCPUs (AMD EPYC).", "CCSD(T) in a triple-zeta basis, and MP2 in a quadruple-zeta one, in the DFT code, 3 runs (26 to 34 atoms): 36 to 109 s each on one H200.", "CCSD(T) in a triple-zeta basis, and MP2 in a quadruple-zeta one, in the DFT code (5 atoms): 5 s on 4 vCPUs (AMD EPYC).", "CCSD(T) in a triple-zeta basis, and MP2 in a quadruple-zeta one, in the DFT code (8 atoms): 5 s on 8 vCPUs (AMD EPYC).", "search for the saddle point, with the learned potential OrbMol-v2 (34 atoms): 1,669 s on 4 vCPUs (AMD EPYC).", "PBE0-D3(BJ) saddle search and vibrations, in the DFT code (34 atoms): 187 s on 16 vCPUs (AMD EPYC)."]}